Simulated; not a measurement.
{"formula": "C10H18CaO5", "space_group": "P-1", "property": "refractive index and optical absorption", "method": {"name": "r²SCAN+rVV10 by independent particles, moved to HSE06's gap, without excitons, local fields, phonons or spin–orbit coupling", "program": "dft", "known_error": "In our tests on 54 crystals with direct gaps over 1.2 eV, it missed the refractive index measured below the gap by 3% on average, while Abbe numbers were about a quarter too high, and absorption near the edge was often only half the measured."}, "notes": ["The onsets share the error of HSE06's gap. In our tests on 19 crystals other than halides to which it gave over 6 eV, HSE06 missed the measured gap, mostly an edge of absorption, by 0.65 eV on average, and was usually too narrow.", "Coordinates of k are in the reciprocal axes of the conventional cell.", "The remaining notes are on the crystal's structure and ground state.", "The gap in r²SCAN+rVV10 is typically 20 to 30% too narrow, by our tests."], "caution": "The crystal's structure or ground state is in some doubt; see the notes after the results.", "values": {"refractive_index_at_long_wavelengths": 1.58, "electronic_permittivity": 2.48, "refractive_index_at_589_nm": 1.59, "refractive_index_at_589_nm_by_polarisation": {"at 58° from c": 1.56, "at 42° from c": 1.59, "at 34° from b": 1.61}, "birefringence_at_long_wavelengths": 0.046, "birefringence_at_589_nm": 0.048, "abbe_number": 66, "onset_of_direct_absorption_at_1_per_μm_eV": 7.06, "onset_above_band_gap_eV": 0.06, "onset_of_direct_absorption_at_10_per_μm_eV": 7.71, "direct_absorption_at_589_nm_per_μm": 0, "efficiency_of_an_ideal_solar_cell_0.5_μm_thick_by_direct_absorption_percent": 0.0}, "structure": {"cell": {"a": 5.872, "b": 6.712, "c": 15.573, "alpha": 71.84, "beta": 85.34, "gamma": 81.05}, "sites": [["Ca", "2i", 0.0998, 0.2734, 0.4488], ["H", "2i", -0.0437, 0.858, 0.2069], ["H", "2i", 0.0324, 0.759, 0.8929], ["H", "2i", -0.0077, 0.8116, 0.049], ["H", "2i", 0.0743, 0.7113, 0.7356], ["H", "2i", 0.2036, 0.5154, 0.9378], ["H", "2i", 0.1394, 0.618, 0.2493], ["H", "2i", 0.166, 0.569, 0.0937], ["H", "2i", 0.2379, 0.4653, 0.7813], ["H", "2i", 0.2368, 1.0496, 0.2554], ["H", "2i", 0.3165, 0.9425, 0.9411], ["H", "2i", 0.3617, 0.8879, 0.7862], ["H", "2i", 0.2743, 0.9981, 0.0963], ["H", "2i", 0.4206, 0.8096, 0.2929], ["H", "2i", 0.3688, 0.374, 0.5691], ["H", "2i", 0.5297, 0.643, 0.8305], ["H", "2i", 0.4885, 0.699, 0.9856], ["H", "2i", 0.4511, 0.7565, 0.1393], ["H", "2i", 0.4681, 0.7042, 0.5014], ["C", "2i", 0.1226, 0.8265, 0.3753], ["C", "2i", 0.2116, 0.6851, 0.9064], ["C", "2i", 0.1375, 0.7883, 0.218], ["C", "2i", 0.172, 0.7388, 0.062], ["C", "2i", 0.2511, 0.6345, 0.7513], ["C", "2i", 0.2391, 0.8785, 0.2827], ["C", "2i", 0.309, 0.7728, 0.9726], ["C", "2i", 0.3515, 0.7189, 0.8176], ["C", "2i", 0.2704, 0.8278, 0.1275], ["C", "2i", 0.3881, 0.6575, 0.6628], ["O", "2i", 0.0906, 0.6378, 0.4158], ["O", "2i", 0.0587, 0.9705, 0.4121], ["O", "2i", 0.2865, 0.6279, 0.5988], ["O", "2i", 0.4053, 0.2572, 0.5434], ["O", "2i", 0.4103, 0.3017, 0.3436]], "relaxed_in": "r²SCAN+rVV10", "starting_structure": "a measured one from the Crystallography Open Database"}, "ground_state": {"method": "r²SCAN+rVV10", "program": "dft", "energy_above_hull_meV_per_atom": 56, "magnetic_order": "none"}, "notes_on_the_results": {"notes": ["Every transition is moved up by 1.35 eV, which makes the least direct gap 7.03 eV, as in HSE06. The band gap in HSE06 is 7.00 eV, and without phonons nothing is absorbed between the two.", "The transition across r²SCAN+rVV10's least direct gap, at the zone-boundary point k = (0.5, 0.5, 0.5), is weak: its Kane energy 2|p|²/m is 0.04 eV, as a mean over polarisations. That is summed over the 2 transitions within about 0.03 eV of the lowest. The first transition at that point whose mean Kane energy is 1 eV or more lies 0.84 eV higher.", "Some polarisation reaches 1 per μm at 7.05 eV, and at 7.19 eV all of them do, a spread of 0.15 eV. The first polarisation lies at 34° from a and the last at 41° from a, 75° apart.", "Up to 14 eV, the mean ε₂, smoothed, has a peak of 1.7 at 8.1 eV.", "The remaining notes are on the crystal's structure and ground state.", "The crystal's relaxation moved far from the starting structure.", "Its volume ends 7% smaller than in the measured structure from which it began."]}, "run_times": {"this_property": ["HSE06 single point with band energies (68 atoms, 12 k-points, bands at 6 k-points): 41 s on 16 vCPUs (AMD EPYC).", "r²SCAN+rVV10 single point with independent-particle optics, 2 runs (68 atoms, 32 k-points): 29 s (1 k-point for the optics, 121 empty bands) and 12 min (168 empty bands) on 16 vCPUs (AMD EPYC).", "Together these used 3.5 vCPU-hours."]}}